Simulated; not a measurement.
{"material": "amorphous Al₂SiO₅", "defect": "interstitial F", "method": "These results are calculated by density functional theory, in the hybrid HSE06 unless a key names another functional. The film is modelled by 6 periodic cells, with no surface, which were chosen from 8 for a low energy, a wide gap and few dangling bonds. First the learned potential PET-MAD-S 1.6 quenched them from the melt at about 70 K/ps, with springs to keep hot anions from pairing. r²SCAN then aged each by keeping whichever of over 100 local disturbances lowered it, and r²SCAN+rVV10 relaxed it to zero stress. Plain r²SCAN then relaxed its atoms once more. Each site is a random hollow of a cell. The film only relaxes about the defect, and isn't melted or annealed with it, so an impurity that was there during growth may be bonded otherwise. The search can move the defect by a bond or more, and to another place at each charge. Our plane-wave PAW DFT code relaxed each charge at fixed volume and spin, first in r²SCAN (500 eV) from distorted starts and from the neighbouring charges' structures, and then in HSE06 (450 eV) from the best of those, at the k-point (¼, ¼, ¼), with Γ too for the band edges. Spin–orbit coupling and zero-point motion are left out. Charged cells have Kumagai and Oba's correction, and vertical levels that of Gake et al., both in our own code, with the film's dielectric constants from perturbation theory in r²SCAN, at Γ in one to three of its cells.", "known_error": "In our tests, mostly on vacancies, H and main-group guests in oxides and nitrides, a site's thermodynamic level in HSE06 moved by 0.05 eV in VASP at the same structures (root mean square), by 0.2 in a cell four times as large, and by 0.2 with 60% more starts, which moved a mean of six sites by 0.1. Most hardly moved, and a few by 1 eV or more. Those starts moved HSE06's vertical levels by 0.4 eV, and formation energies in both HSE06 and r²SCAN by 0.2, apart from two sites in Si₃N₄. Where we compared them, HSE06's gaps of such cells lay from about 1.5 eV under measured ones (SiO₂ and AlN) to about 1 over (Nb₂O₅), so whether a level near an edge is in a real film's gap isn't settled.", "check_against_measurements": "In HSE06, eleven vertical levels in amorphous oxides were 0.9 eV from measured absorption, photoemission and detrapping energies (root mean square), which misses our bar of 0.6, though an absorption also has the attraction that these leave out. The error in a change was 1.2 eV, against 2.1 for predicting none. HSE06's thermodynamic levels in two silicate glasses failed against redox potentials in melts: under 80% of pairs were in order, and changes were worse than predicting none. A melt compensates each charge and these cells don't, and the errors follow the defect's charge, by about 1 eV for each unit.", "warnings": ["Some of these results are doubtful; see the notes after them."], "definitions": "A level is the Fermi level at which two relaxed charges are equal in energy, whatever barrier lies between them. A vertical level keeps the atoms of its first charge, and has no attraction between electron and hole. Each method's edges are its own highest filled and lowest empty levels of the same cell with nothing added. They can be tail states, and they and the film's own traps can lie on the miscoordinated atoms that a fast quench leaves. U is the level at which a charge gains an electron less that at which it loses one. It is given only at sites where every carrier is on or beside the defect, so its mean needn't be the difference of the mean levels. A carrier counts as spread if under about half of it lies in a sphere of 15 atoms' volume. So small a cell can't hold a shallow, hydrogen-like state. A state with no unpaired electron is spin-restricted. Each method has its own state of each charge, which is the lowest that it found, except that one with a spread carrier has to be 0.7 eV lower to count, and one with a carrier trapped elsewhere 0.5 eV. Charges that weren't tried can be lower, as the film itself can trap further carriers. A bond is any contact within 0.45 Å of the covalent radii's sum that no third atom bridges at over 80°. Formation energies have the Fermi level at the method's own valence edge, and exchange atoms with F₂ molecules. They leave out what the glass itself gained, where undoing the defect shows a gain. An atom's spin or share is that in its Voronoi cell.", "charges_tried": ["0", "−1"], "site": "2 of 6", "place_angstrom": [3.59, 11.11, 6.17], "the_host_cells_atoms_by_number_of_bonds_in_r2scan": {"Al": {"4": 16, "5": 11, "6": 1}, "O": {"2": 30, "3": 38, "4": 2}, "Si": {"4": 13, "5": 1}}, "structure_before_relaxing_made_from_the_r2scan_host": {"lattice_angstrom": [[11.079, -0.088, 0.298], [-0.092, 10.997, 0.283], [0.301, 0.283, 11.0]], "positions_angstrom": {"Al1": [8.32, 9.48, 2.45], "Al2": [10.05, 2.22, 4.57], "Al3": [3.9, 4.94, 5.6], "Al4": [10.62, 6.99, 7.63], "Al5": [1.14, 9.15, 8.44], "Al6": [11.02, 3.93, 8.86], "Al7": [6.73, 7.76, 1.26], "Al8": [3.5, 9.99, 9.4], "Al9": [7.45, 3.25, 11.13], "Al10": [9.58, 10.1, 8.43], "Al11": [2.56, 9.08, 6.22], "Al12": [9.04, 7.84, 9.87], "Al13": [9.25, 2.22, 7.67], "Al14": [9.83, 6.77, 1.88], "Al15": [8.51, 3.86, 2.86], "Al16": [9.54, 1.32, 1.43], "Al17": [9.08, 5.54, 4.96], "Al18": [2.67, 10.23, 3.21], "Al19": [0.98, 4.23, 3.86], "Al20": [1.66, 1.98, 1.41], "Al21": [7.14, 1.62, 5.82], "Al22": [6.53, 9.28, 9.59], "Al23": [8.64, 0.31, 10.36], "Al24": [6.57, 4.61, 5.22], "Al25": [4.54, 7.04, 9.1], "Al26": [0.09, 7.11, 4.33], "Al27": [6.05, 2.32, 2.96], "Al28": [8.04, 5.15, 8.1], "O29": [1.95, 9.27, 10.18], "O30": [0.46, 5.68, 8.0], "O31": [9.19, 2.15, 3.0], "O32": [6.58, 2.79, 4.61], "O33": [3.12, 4.11, 4.31], "O34": [7.68, 5.02, 3.88], "O35": [10.85, 0.31, 4.79], "O36": [7.87, 5.13, 6.3], "O37": [8.77, 2.04, 11.02], "O38": [8.8, 9.84, 4.04], "O39": [9.01, 0.75, 8.56], "O40": [4.33, 9.93, 3.52], "O41": [2.69, 5.3, 6.7], "O42": [7.09, 3.27, 1.89], "O43": [9.29, 3.86, 8.23], "O44": [2.78, 7.23, 0.8], "O45": [4.39, 2.6, 2.6], "O46": [6.68, 2.18, 7.42], "O47": [2.12, 1.47, 8.75], "O48": [9.19, 9.67, 6.52], "O49": [2.08, 0.93, 2.95], "O50": [10.76, 4.17, 10.54], "O51": [5.41, 6.93, 7.6], "O52": [6.47, 0.67, 2.85], "O53": [2.1, 10.29, 4.94], "O54": [2.97, 2.56, 10.99], "O55": [4.42, 0.45, 9.49], "O56": [5.19, 3.97, 6.36], "O57": [4.92, 6.14, 10.51], "O58": [1.19, 8.13, 6.9], "O59": [0.13, 1.49, 0.96], "O60": [1.9, 1.23, 6.1], "O61": [2.02, 9.55, 1.78], "O62": [4.74, 0.02, 0.97], "O63": [0.26, 10.78, 8.01], "O64": [2.81, 6.72, 8.91], "O65": [0.75, 2.51, 4.41], "O66": [9.88, 6.75, 10.98], "O67": [11.14, 8.75, 4.73], "O68": [10.19, 6.49, 6.04], "O69": [4.82, 8.81, 9.49], "O70": [8.16, 4.76, 10.61], "O71": [8.91, 10.67, 1.36], "O72": [9.78, 6.63, 3.64], "O73": [10.52, 8.4, 8.78], "O74": [4.28, 3.05, 8.61], "O75": [5.27, 7.12, 1.75], "O76": [6.09, 2.35, 10.58], "O77": [10.08, 4.07, 4.4], "O78": [3.99, 8.23, 5.79], "O79": [9.46, 4.86, 1.74], "O80": [6.57, 9.38, 2.09], "O81": [3.86, 5.07, 1.9], "O82": [1.8, 3.55, 2.3], "O83": [0.22, 7.73, 1.23], "O84": [6.73, 8.28, 5.76], "O85": [7.4, 9.39, 8.09], "O86": [1.94, 4.03, 8.9], "O87": [8.38, 7.82, 1.85], "O88": [5.28, 6.05, 5.12], "O89": [7.28, 7.98, 10.51], "O90": [6.83, 10.92, 5.97], "O91": [6.76, 10.86, 10.44], "O92": [8.91, 6.65, 8.48], "O93": [9.09, 9.67, 10.1], "O94": [6.51, 4.49, 8.61], "O95": [1.26, 5.91, 4.01], "O96": [2.74, 9.84, 7.84], "O97": [8.93, 1.95, 5.95], "O98": [11.11, 2.34, 7.89], "Si99": [5.34, 7.43, 6.08], "Si100": [1.15, 1.21, 7.51], "Si101": [1.43, 0.9, 4.54], "Si102": [9.64, 5.13, 11.1], "Si103": [5.55, 0.85, 10.54], "Si104": [7.43, 9.55, 6.48], "Si105": [10.03, 9.82, 5.03], "Si106": [1.62, 8.35, 0.8], "Si107": [2.1, 5.53, 8.14], "Si108": [5.66, 3.39, 7.85], "Si109": [2.92, 2.74, 9.41], "Si110": [3.39, 3.83, 2.73], "Si111": [5.46, 10.49, 2.56], "Si112": [4.12, 6.33, 0.95], "F113": [3.59, 11.11, 6.17]}}, "gap_in_hse06_ev": 5.74, "gap_in_r2scan_ev": 4.62, "levels": [{"charges": "0/−1", "above_valence_edge_in_hse06_ev": 1.43, "below_conduction_edge_in_hse06_ev": 4.31, "above_valence_edge_in_r2scan_ev": 0.69, "notes_on_hse06": ["Here a carrier lies mainly on the film's atoms beyond the defect's first neighbours at charge 0, in a trap that the film has anyway or that the defect made."]}], "states_in_hse06": [{"charge": "0", "unpaired_electrons": 1, "carriers": "some trapped elsewhere in the film", "lowest_of_the_charges_tried_at_fermi_levels": "below 1.43 eV", "formation_energy_in_hse06_ev": -1.27, "formation_energy_in_r2scan_ev": -1.61, "bonds_of_the_added_F": "Al at 1.68 Å", "atoms_with_most_spin": [{"atom": "O72", "spin": 0.49, "from_the_added_atom_angstrom": 7.6, "bonds": "Al at 1.81, Al at 1.92, Al at 2.09 Å"}, {"atom": "O95", "spin": 0.49, "from_the_added_atom_angstrom": 6.6, "bonds": "Al at 1.76, Al at 1.77 Å"}], "other_minima": [{"uncorrected_energy_over_this_in_hse06_ev": 0.3, "unpaired_electrons": 1}], "unpaired_electrons_tried_in_either_method": [1], "starts": {"HSE06": 3, "r²SCAN": 22}, "largest_force_ev_per_angstrom": 0.034, "relaxed_positions_of_atoms_that_moved_over_0.15_angstrom": {"Al4": [10.5, 6.9, 7.74], "Al5": [1.2, 9.02, 8.02], "Al7": [6.85, 7.71, 1.36], "Al11": [3.49, 9.99, 5.98], "Al14": [10.01, 6.79, 1.92], "Al18": [2.55, 10.3, 3.06], "Al26": [0.29, 7.37, 4.95], "O29": [2.03, 9.25, 10.02], "O33": [3.02, 4.4, 4.22], "O40": [4.19, 9.87, 3.4], "O44": [3.07, 7.54, 0.79], "O45": [4.35, 2.79, 2.68], "O52": [6.31, 0.65, 2.9], "O53": [2.15, 10.43, 4.84], "O58": [0.94, 7.85, 6.65], "O61": [1.87, 9.69, 1.63], "O67": [11.14, 8.87, 4.63], "O68": [9.98, 6.58, 6.12], "O69": [4.87, 8.83, 9.34], "O72": [10.13, 6.58, 3.72], "O75": [5.47, 6.86, 1.78], "O78": [4.29, 8.47, 5.75], "O81": [3.64, 5.15, 1.69], "O83": [0.41, 7.61, 1.07], "O84": [6.95, 8.18, 5.83], "O85": [7.58, 9.3, 8.16], "O87": [8.5, 7.81, 2.04], "O90": [6.98, 10.86, 6.05], "O93": [9.22, 9.68, 10.18], "O95": [1.05, 6.03, 4.08], "O96": [2.8, 9.78, 7.65], "Si104": [7.59, 9.5, 6.54], "Si106": [1.7, 8.42, 0.65], "Si110": [3.31, 3.98, 2.67], "F113": [4.43, 11.38, 6.08]}}, {"charge": "−1", "unpaired_electrons": 0, "lowest_of_the_charges_tried_at_fermi_levels": "above 1.43 eV", "formation_energy_in_hse06_ev": 0.16, "formation_energy_in_r2scan_ev": -0.92, "correction_included_in_hse06_ev": 0.17, "bonds_of_the_added_F": "Al at 1.80, Al at 2.04 Å", "other_minima": [{"uncorrected_energy_over_this_in_hse06_ev": 0.11, "unpaired_electrons": 0}], "unpaired_electrons_tried_in_either_method": [0], "starts": {"HSE06": 2, "r²SCAN": 11}, "largest_force_ev_per_angstrom": 0.015, "relaxed_positions_of_atoms_that_moved_over_0.15_angstrom": {"Al6": [10.87, 3.88, 8.8], "Al13": [8.74, 2.2, 7.63], "Al15": [8.29, 3.83, 2.95], "Al21": [6.91, 1.61, 5.64], "Al24": [6.62, 4.75, 5.16], "Al27": [5.91, 2.27, 3.12], "O32": [6.96, 3.04, 4.44], "O34": [7.68, 5.28, 3.82], "O42": [6.93, 3.23, 1.93], "O43": [9.15, 3.82, 8.19], "O44": [2.92, 7.4, 0.81], "O46": [6.8, 2.25, 7.38], "O75": [5.37, 6.97, 1.77], "O81": [3.69, 5.12, 1.86], "F113": [5.17, 12.52, 5.19]}}], "notes_on_the_results": {"warnings": ["HSE06 often shares a hole between two O in silica, as at five of our six sites of Al there, where spin resonance finds it on one."]}}